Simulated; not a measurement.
{"material": "amorphous Si₀.₈Ta₀.₂O₂.₁ on InGaAs₂", "family": "amorphous insulators on silicon, germanium and other cubic channels", "design": {"channel": "InGaAs2", "host": "Si", "guest": "Ta", "share": 0.2, "nitrogen": 0}, "what": "one periodic stack of amorphous Si₀.₈Ta₀.₂O₂.₁ and InGaAs₂(001), with two interfaces", "formula": "Ga24In24Ta10As40O117Si40", "method": "A stack is periodic, with two abrupt interfaces on InGaAs₂(001), and has no native oxide, interlayer, hydrogen or fixed charge. Both of the channel's faces end in Ga and In. The insulator has just enough extra anions to take the electrons of the faces' cut bonds. The channel is an unstrained, ordered cell of eight atoms, and not a random alloy. The insulator was melted and quenched between the faces by the learned potential PET-MAD, with every mass set to 25 u, under restraints that keep the channel whole, its back bonds free of anions, the anions apart and the film unpolarised. Then r²SCAN relaxed it for up to about eight steps at one k-point, with the channel's inner planes held, and lined up the two sides by the potentials at their atoms. The insulator's edges are medians over 6 cells of the glass alone, which PET-MAD quenched and r²SCAN relaxed. They are from PBE0 with 1/ε∞ of exact exchange, in one snapshot of PET-MAD's zero-point and 300 K vibrations. The channel's edges are HSE06's at r²SCAN's lattice, with the valence edge raised as spin–orbit coupling raises r²SCAN's. The code is our DFT code, but for the channel's lattice and spin–orbit shift and the glass's ε∞, which are VASP's.", "check_against_measurements": {"summary": "This method failed its check, against internal photoemission from one group on 12 channels and photoemission from seven groups on silicon. Between channels, a change in the insulator's conduction edge over the channel's valence edge was 0.68 eV off (root mean square), where 0.5 was allowed and predicting no change gives 0.70. A change of insulator was 0.69 eV off for electrons, against 0.64, and 0.87 for holes, against 0.92. Without silica, both were about twice as far off as predicting no change. Against internal photoemission, the conduction edges of insulators other than silica lay 0.5 eV too low on silicon, on average, and 0.5 eV too high on germanium. Barriers for holes were 0.7 eV too high on average, and Al₂O₃'s and HfO₂'s on silicon 0.9 to 2.3 eV too high. Nine of the alloy channels weren't compared, SiGe among them. The channel's gap, which the barrier for electrons subtracts, is unchecked, as are the density, the permittivity and the bonds.", "properties": {}}, "caveats": ["The potential feels no long-range field, and it sets where the ions near the interface end up, and so the interface's dipole. Melting eight pairs again in r²SCAN moved their mean barriers by up to 0.7 eV, and the standard errors leave that out.", "A stack has a gap if r²SCAN gives it over 0.3 eV at its one k-point. The others are averaged in, and the mean is unsound if they are the majority.", "By our own rule, a cell is partly crystallised if its cations' strongest Bragg peak is over half a perfect crystal's. Glassy ones have 0.15 to 0.4 of it, and some lie between.", "The hybrid's gaps of these glasses can miss those of real films by about 2 eV either way. Silica's is 9.9 eV against a measured 8.9 (Afanas'ev and Stesmans, 2000)."], "this_stack": {"electron_barrier_ev": 3.329, "hole_barrier_ev": 4.393, "r2scan_gap_at_one_k_point_ev": 1.251}, "mean_of_all_stacks": {"electron_barrier_ev": 3.354, "hole_barrier_ev": 4.369, "percent_with_a_gap": 100.0}, "partly_crystallised": false, "strongest_bragg_peak_of_the_cations": 0.206, "mean_atom_of_the_channel_faces": {"bonds_to_insulator_anions": 1.938, "bonds_to_insulator_cations": 0.125, "bonds_along_the_face": 0.0, "share_with_under_four_bonds": 0.062}, "largest_force_left_ev_angstrom": 0.082, "quench_ps": 13.8, "structure_from_learned_potential": {"lattice_angstrom": [[11.782, 0.0, 0.0], [0.0, 11.782, 0.0], [0.0, 0.0, 32.589]], "sites_fractional": [["Ga", 0.0138, 0.0141, 0.4411], ["In", 0.1856, 0.2426, 0.4735], ["Ga", 0.9758, 0.5059, 0.451], ["In", 0.2684, 0.7649, 0.4529], ["Ga", 0.4545, 0.9814, 0.4466], ["In", 0.7961, 0.2765, 0.4549], ["Ga", 0.525, 0.5193, 0.4417], ["In", 0.7207, 0.7343, 0.46], ["As", 0.1105, 0.3759, 0.4118], ["As", 0.3636, 0.147, 0.4169], ["As", 0.1264, 0.8732, 0.4043], ["As", 0.3856, 0.6335, 0.4038], ["As", 0.6311, 0.3676, 0.4067], ["As", 0.8887, 0.1348, 0.4024], ["As", 0.6076, 0.8774, 0.4106], ["As", 0.8718, 0.6412, 0.4075], ["Ga", 0.0063, 0.2553, 0.3606], ["In", 0.258, 0.0095, 0.3626], ["Ga", 0.9991, 0.7502, 0.3622], ["In", 0.2484, 0.4976, 0.3638], ["Ga", 0.5013, 0.2512, 0.3647], ["In", 0.7467, 0.0007, 0.3632], ["Ga", 0.5015, 0.7555, 0.3607], ["In", 0.7529, 0.5031, 0.3618], ["As", 0.1151, 0.125, 0.3163], ["As", 0.385, 0.375, 0.3163], ["As", 0.1151, 0.625, 0.3163], ["As", 0.385, 0.875, 0.3163], ["As", 0.6151, 0.125, 0.3163], ["As", 0.885, 0.375, 0.3163], ["As", 0.6151, 0.625, 0.3163], ["As", 0.885, 0.875, 0.3163], ["Ga", 0.0, 0.0, 0.2711], ["In", 0.25, 0.25, 0.2711], ["Ga", 0.0, 0.5, 0.2711], ["In", 0.25, 0.75, 0.2711], ["Ga", 0.5, 0.0, 0.2711], ["In", 0.75, 0.25, 0.2711], ["Ga", 0.5, 0.5, 0.2711], ["In", 0.75, 0.75, 0.2711], ["As", 0.1151, 0.375, 0.226], ["As", 0.385, 0.125, 0.226], ["As", 0.1151, 0.875, 0.226], ["As", 0.385, 0.625, 0.226], ["As", 0.6151, 0.375, 0.226], ["As", 0.885, 0.125, 0.226], ["As", 0.6151, 0.875, 0.226], ["As", 0.885, 0.625, 0.226], ["Ga", 0.0, 0.25, 0.1808], ["In", 0.25, 0.0, 0.1808], ["Ga", 0.0, 0.75, 0.1808], ["In", 0.25, 0.5, 0.1808], ["Ga", 0.5, 0.25, 0.1808], ["In", 0.75, 0.0, 0.1808], ["Ga", 0.5, 0.75, 0.1808], ["In", 0.75, 0.5, 0.1808], ["As", 0.1151, 0.125, 0.1356], ["As", 0.385, 0.375, 0.1356], ["As", 0.1151, 0.625, 0.1356], ["As", 0.385, 0.875, 0.1356], ["As", 0.6151, 0.125, 0.1356], ["As", 0.885, 0.375, 0.1356], ["As", 0.6151, 0.625, 0.1356], ["As", 0.885, 0.875, 0.1356], ["Ga", 0.997, 0.0019, 0.0903], ["In", 0.2471, 0.2532, 0.0904], ["Ga", 0.998, 0.4996, 0.0914], ["In", 0.2531, 0.7471, 0.0894], ["Ga", 0.5, 0.0001, 0.0937], ["In", 0.7638, 0.2403, 0.0929], ["Ga", 0.4957, 0.506, 0.0922], ["In", 0.7457, 0.7563, 0.0898], ["As", 0.1101, 0.3774, 0.0446], ["As", 0.398, 0.1322, 0.0512], ["As", 0.1092, 0.8693, 0.0441], ["As", 0.3928, 0.6302, 0.0419], ["As", 0.6197, 0.3737, 0.0573], ["As", 0.9022, 0.133, 0.0431], ["As", 0.6132, 0.889, 0.0462], ["As", 0.8861, 0.6284, 0.0468], ["Ga", 0.0492, 0.233, 0.9927], ["In", 0.2631, 0.9999, 0.0142], ["Ga", 0.9998, 0.7369, 0.9983], ["In", 0.2379, 0.5137, 0.0033], ["Ga", 0.5205, 0.2639, 0.0064], ["In", 0.716, 0.0562, 0.0089], ["Ga", 0.5155, 0.7618, 0.998], ["In", 0.7603, 0.4777, 0.0125], ["O", 0.6445, 0.8791, 0.7116], ["O", 0.6544, 0.4705, 0.9589], ["O", 0.0647, 0.3447, 0.6859], ["O", 0.9505, 0.5165, 0.6308], ["O", 0.996, 0.1162, 0.567], ["O", 0.1746, 0.7093, 0.8366], ["O", 0.3386, 0.1591, 0.75], ["O", 0.0838, 0.1575, 0.6417], ["O", 0.979, 0.0436, 0.792], ["O", 0.4223, 0.533, 0.5431], ["O", 0.9224, 0.2889, 0.6162], ["Si", 0.0149, 0.5148, 0.8589], ["Si", 0.1742, 0.7227, 0.6835], ["O", 0.6745, 0.6233, 0.721], ["O", 0.5698, 0.141, 0.5212], ["Si", 0.0421, 0.1428, 0.9013], ["Si", 0.3304, 0.9259, 0.6561], ["Si", 0.7638, 0.2116, 0.7277], ["Si", 0.2432, 0.0702, 0.7315], ["Si", 0.7351, 0.0755, 0.6198], ["O", 0.1994, 0.429, 0.7572], ["O", 0.7337, 0.6179, 0.6426], ["Si", 0.8176, 0.7981, 0.5509], ["O", 0.5441, 0.9577, 0.9171], ["O", 0.2277, 0.7284, 0.5124], ["Ta", 0.9382, 0.5429, 0.5741], ["O", 0.3172, 0.935, 0.6066], ["Si", 0.6367, 0.5988, 0.9406], ["O", 0.8697, 0.6715, 0.5483], ["Si", 0.152, 0.6543, 0.9273], ["Si", 0.7763, 0.6021, 0.689], ["O", 0.9535, 0.7607, 0.7733], ["O", 0.9168, 0.435, 0.8799], ["Ta", 0.8754, 0.913, 0.9218], ["O", 0.1126, 0.451, 0.8336], ["O", 0.4118, 0.7726, 0.5581], ["Ta", 0.2956, 0.947, 0.8244], ["O", 0.0281, 0.3006, 0.7824], ["Si", 0.9438, 0.7879, 0.7238], ["O", 0.5135, 0.6223, 0.9216], ["O", 0.9702, 0.8031, 0.8561], ["Ta", 0.3131, 0.5349, 0.7391], ["O", 0.5867, 0.8907, 0.8395], ["O", 0.3184, 0.578, 0.7946], ["O", 0.8202, 0.227, 0.7712], ["O", 0.2081, 0.5006, 0.5218], ["O", 0.0223, 0.4178, 0.5545], ["O", 0.2746, 0.8061, 0.6697], ["O", 0.3148, 0.4758, 0.6715], ["O", 0.78, 0.1343, 0.4927], ["Ta", 0.3232, 0.9075, 0.5469], ["O", 0.6033, 0.6162, 0.4726], ["O", 0.8764, 0.6875, 0.7014], ["O", 0.3517, 0.2312, 0.926], ["O", 0.2368, 0.981, 0.7698], ["O", 0.9856, 0.014, 0.9045], ["O", 0.5863, 0.7356, 0.7834], ["O", 0.487, 0.1782, 0.5967], ["Si", 0.668, 0.8247, 0.8066], ["O", 0.8146, 0.9888, 0.9632], ["O", 0.1651, 0.929, 0.5429], ["O", 0.0278, 0.205, 0.8589], ["O", 0.1317, 0.148, 0.7217], ["O", 0.2089, 0.4359, 0.6001], ["O", 0.8687, 0.079, 0.6319], ["Si", 0.3404, 0.2028, 0.7972], ["O", 0.1601, 0.6227, 0.6492], ["O", 0.1938, 0.1511, 0.9832], ["O", 0.1766, 0.1095, 0.9037], ["O", 0.3629, 0.0929, 0.8268], ["O", 0.8227, 0.4753, 0.6959], ["O", 0.0749, 0.5755, 0.8984], ["Si", 0.1406, 0.3634, 0.7957], ["O", 0.9219, 0.8897, 0.5603], ["Ta", 0.7942, 0.4287, 0.9168], ["Si", 0.2635, 0.1349, 0.9392], ["O", 0.4308, 0.3695, 0.9814], ["O", 0.6562, 0.3039, 0.8212], ["Ta", 0.9219, 0.3797, 0.664], ["Si", 0.4138, 0.9202, 0.9253], ["O", 0.4611, 0.9419, 0.67], ["O", 0.2316, 0.2707, 0.813], ["O", 0.728, 0.9245, 0.7805], ["O", 0.1892, 0.2805, 0.535], ["O", 0.2258, 0.402, 0.9549], ["O", 0.2162, 0.6511, 0.7234], ["Si", 0.6865, 0.391, 0.562], ["O", 0.3956, 0.4435, 0.9033], ["O", 0.7386, 0.7935, 0.5923], ["O", 0.3741, 0.0623, 0.5419], ["O", 0.0651, 0.7935, 0.7], ["O", 0.0781, 0.6321, 0.5639], ["Si", 0.5737, 0.6281, 0.7531], ["O", 0.4148, 0.8248, 0.9611], ["O", 0.8859, 0.4075, 0.4781], ["O", 0.9434, 0.6004, 0.8299], ["Si", 0.969, 0.1583, 0.613], ["O", 0.3833, 0.6497, 0.8619], ["O", 0.6722, 0.9722, 0.6416], ["Si", 0.6996, 0.2165, 0.8578], ["Si", 0.5635, 0.2632, 0.6243], ["O", 0.2702, 0.2623, 0.6758], ["O", 0.7423, 0.5861, 0.9075], ["O", 0.5727, 0.6352, 0.5854], ["Si", 0.6226, 0.976, 0.8766], ["O", 0.0553, 0.6126, 0.4809], ["Si", 0.2547, 0.5379, 0.629], ["Si", 0.1073, 0.8073, 0.8625], ["O", 0.3547, 0.9089, 0.8808], ["O", 0.6168, 0.1709, 0.9817], ["O", 0.0905, 0.094, 0.4844], ["O", 0.3541, 0.6156, 0.6106], ["O", 0.9516, 0.9318, 0.4836], ["Si", 0.1372, 0.2259, 0.6803], ["O", 0.4853, 0.3053, 0.6621], ["O", 0.4452, 0.2887, 0.8029], ["O", 0.4513, 0.6222, 0.7316], ["Si", 0.4658, 0.421, 0.5187], ["O", 0.3689, 0.9005, 0.4856], ["Si", 0.1609, 0.4035, 0.5527], ["Si", 0.7055, 0.1461, 0.5329], ["O", 0.7327, 0.0801, 0.7204], ["Si", 0.307, 0.6859, 0.8235], ["Si", 0.6578, 0.7036, 0.6149], ["O", 0.8177, 0.159, 0.8491], ["Si", 0.3733, 0.3492, 0.6838], ["O", 0.8726, 0.904, 0.7186], ["O", 0.582, 0.5097, 0.7809], ["O", 0.7479, 0.9248, 0.8874], ["O", 0.1391, 0.7845, 0.9105], ["O", 0.3528, 0.8056, 0.8055], ["O", 0.7243, 0.0571, 0.5706], ["O", 0.2706, 0.0173, 0.6869], ["Ta", 0.0196, 0.9894, 0.5308], ["O", 0.7115, 0.3028, 0.8976], ["O", 0.4168, 0.2994, 0.5366], ["Ta", 0.5691, 0.3524, 0.7765], ["O", 0.6728, 0.1895, 0.638], ["O", 0.6418, 0.2833, 0.7324], ["O", 0.9282, 0.7864, 0.9518], ["O", 0.6037, 0.4184, 0.524], ["O", 0.3373, 0.0194, 0.9506], ["Ta", 0.9397, 0.1785, 0.8079], ["Si", 0.3943, 0.5806, 0.9035], ["O", 0.5759, 0.7696, 0.6468], ["Si", 0.4402, 0.6412, 0.5723], ["O", 0.6452, 0.6905, 0.9775], ["O", 0.9999, 0.2146, 0.941], ["O", 0.7375, 0.2662, 0.5543], ["O", 0.4152, 0.3906, 0.7301], ["O", 0.1505, 0.9292, 0.8465], ["Si", 0.1408, 0.6229, 0.5194], ["Si", 0.9071, 0.7288, 0.8185], ["O", 0.6135, 0.1107, 0.8664], ["O", 0.7731, 0.75, 0.8253], ["O", 0.8431, 0.2602, 0.692], ["O", 0.2858, 0.6205, 0.9313], ["Si", 0.4576, 0.1717, 0.5481], ["O", 0.115, 0.6444, 0.9758], ["O", 0.8655, 0.4064, 0.9662], ["Si", 0.5875, 0.8929, 0.6667], ["O", 0.6052, 0.3795, 0.6029], ["Si", 0.3508, 0.3627, 0.9409], ["Si", 0.7483, 0.9492, 0.7321], ["O", 0.4288, 0.428, 0.4719], ["O", 0.79, 0.4744, 0.5701], ["O", 0.7441, 0.8273, 0.5115]]}, "structure_after_r2scan": {"lattice_angstrom": [[11.782, 0.0, 0.0], [0.0, 11.782, 0.0], [0.0, 0.0, 32.589]], "sites_fractional": [["Ga", 0.0112, 0.0105, 0.4381], ["In", 0.1939, 0.2269, 0.4691], ["Ga", 0.978, 0.5023, 0.4471], ["In", 0.2604, 0.7547, 0.4501], ["Ga", 0.4538, 0.9723, 0.4468], ["In", 0.7969, 0.2727, 0.4536], ["Ga", 0.5196, 0.5116, 0.4393], ["In", 0.717, 0.7239, 0.4559], ["As", 0.1119, 0.3692, 0.4108], ["As", 0.3667, 0.1399, 0.4166], ["As", 0.1229, 0.8686, 0.4026], ["As", 0.3824, 0.6286, 0.4021], ["As", 0.6302, 0.3622, 0.4063], ["As", 0.8886, 0.1341, 0.4003], ["As", 0.6058, 0.8732, 0.4092], ["As", 0.8719, 0.6378, 0.4052], ["Ga", 0.0064, 0.2556, 0.3596], ["In", 0.2565, 0.0069, 0.3625], ["Ga", 0.9971, 0.7482, 0.3607], ["In", 0.2449, 0.4934, 0.3632], ["Ga", 0.5015, 0.25, 0.3639], ["In", 0.745, 0.9987, 0.3633], ["Ga", 0.4991, 0.7529, 0.3602], ["In", 0.7502, 0.4993, 0.3615], ["As", 0.1151, 0.125, 0.3163], ["As", 0.385, 0.375, 0.3163], ["As", 0.1151, 0.625, 0.3163], ["As", 0.385, 0.875, 0.3163], ["As", 0.6151, 0.125, 0.3163], ["As", 0.885, 0.375, 0.3163], ["As", 0.6151, 0.625, 0.3163], ["As", 0.885, 0.875, 0.3163], ["Ga", 0.0, 0.0, 0.2711], ["In", 0.25, 0.25, 0.2711], ["Ga", 0.0, 0.5, 0.2711], ["In", 0.25, 0.75, 0.2711], ["Ga", 0.5, 0.0, 0.2711], ["In", 0.75, 0.25, 0.2711], ["Ga", 0.5, 0.5, 0.2711], ["In", 0.75, 0.75, 0.2711], ["As", 0.1151, 0.375, 0.226], ["As", 0.385, 0.125, 0.226], ["As", 0.1151, 0.875, 0.226], ["As", 0.385, 0.625, 0.226], ["As", 0.6151, 0.375, 0.226], ["As", 0.885, 0.125, 0.226], ["As", 0.6151, 0.875, 0.226], ["As", 0.885, 0.625, 0.226], ["Ga", 0.0, 0.25, 0.1808], ["In", 0.25, 0.0, 0.1808], ["Ga", 0.0, 0.75, 0.1808], ["In", 0.25, 0.5, 0.1808], ["Ga", 0.5, 0.25, 0.1808], ["In", 0.75, 0.0, 0.1808], ["Ga", 0.5, 0.75, 0.1808], ["In", 0.75, 0.5, 0.1808], ["As", 0.1151, 0.125, 0.1356], ["As", 0.385, 0.375, 0.1356], ["As", 0.1151, 0.625, 0.1356], ["As", 0.385, 0.875, 0.1356], ["As", 0.6151, 0.125, 0.1356], ["As", 0.885, 0.375, 0.1356], ["As", 0.6151, 0.625, 0.1356], ["As", 0.885, 0.875, 0.1356], ["Ga", 0.9985, 0.9995, 0.0896], ["In", 0.2486, 0.2509, 0.0901], ["Ga", 0.9988, 0.4975, 0.0908], ["In", 0.2543, 0.7448, 0.0887], ["Ga", 0.5017, 0.9978, 0.0925], ["In", 0.7643, 0.2398, 0.0925], ["Ga", 0.4964, 0.5047, 0.0916], ["In", 0.7465, 0.7547, 0.0891], ["As", 0.1065, 0.3685, 0.0432], ["As", 0.3982, 0.1295, 0.049], ["As", 0.1082, 0.8635, 0.0421], ["As", 0.3908, 0.6237, 0.04], ["As", 0.6166, 0.3692, 0.0556], ["As", 0.9008, 0.1288, 0.0416], ["As", 0.6114, 0.8831, 0.0435], ["As", 0.8838, 0.6219, 0.0451], ["Ga", 0.0459, 0.2233, 0.99], ["In", 0.2643, 0.9926, 0.0126], ["Ga", 0.999, 0.7287, 0.9966], ["In", 0.2354, 0.5031, 0.0018], ["Ga", 0.5195, 0.2588, 0.0038], ["In", 0.7133, 0.0537, 0.0072], ["Ga", 0.5125, 0.7519, 0.9954], ["In", 0.7583, 0.4704, 0.0099], ["O", 0.6433, 0.8511, 0.7025], ["O", 0.6483, 0.4591, 0.9565], ["O", 0.0543, 0.3251, 0.682], ["O", 0.9437, 0.4951, 0.6268], ["O", 0.9872, 0.1022, 0.5634], ["O", 0.1732, 0.6938, 0.835], ["O", 0.3298, 0.1385, 0.745], ["O", 0.0729, 0.1376, 0.6385], ["O", 0.9788, 0.0223, 0.7901], ["O", 0.4175, 0.5073, 0.5399], ["O", 0.9101, 0.2689, 0.6125], ["Si", 0.007, 0.4954, 0.8564], ["Si", 0.1665, 0.699, 0.6792], ["O", 0.656, 0.6057, 0.7129], ["O", 0.5639, 0.1115, 0.5147], ["Si", 0.0386, 0.1301, 0.8986], ["Si", 0.321, 0.9027, 0.6532], ["Si", 0.7539, 0.184, 0.7235], ["Si", 0.2337, 0.0481, 0.7276], ["Si", 0.7256, 0.0584, 0.6144], ["O", 0.1907, 0.4027, 0.7553], ["O", 0.7331, 0.6132, 0.637], ["Si", 0.8146, 0.7837, 0.5462], ["O", 0.5387, 0.9342, 0.9136], ["O", 0.2253, 0.7222, 0.5119], ["Ta", 0.9297, 0.5255, 0.5704], ["O", 0.3092, 0.9064, 0.6034], ["Si", 0.6295, 0.5869, 0.9377], ["O", 0.8591, 0.6536, 0.5439], ["Si", 0.1434, 0.6394, 0.9241], ["Si", 0.7641, 0.5845, 0.684], ["O", 0.9549, 0.7419, 0.7691], ["O", 0.9047, 0.4207, 0.8768], ["Ta", 0.87, 0.9056, 0.9208], ["O", 0.1028, 0.4261, 0.8316], ["O", 0.4114, 0.7483, 0.5532], ["Ta", 0.2908, 0.9265, 0.8209], ["O", 0.0131, 0.2815, 0.779], ["Si", 0.9376, 0.7638, 0.72], ["O", 0.5042, 0.6099, 0.9203], ["O", 0.9667, 0.7853, 0.8508], ["Ta", 0.3017, 0.5099, 0.7364], ["O", 0.5852, 0.8683, 0.8359], ["O", 0.304, 0.5602, 0.7908], ["O", 0.8104, 0.1909, 0.7673], ["O", 0.2015, 0.4934, 0.5178], ["O", 0.0175, 0.4042, 0.5499], ["O", 0.2687, 0.7829, 0.6684], ["O", 0.3057, 0.4552, 0.6671], ["O", 0.7745, 0.1203, 0.4864], ["Ta", 0.3163, 0.8806, 0.5433], ["O", 0.5973, 0.6099, 0.4699], ["O", 0.8671, 0.6595, 0.7013], ["O", 0.3468, 0.2205, 0.9238], ["O", 0.2297, 0.9591, 0.7658], ["O", 0.9829, 0.0012, 0.9013], ["O", 0.5815, 0.7111, 0.7791], ["O", 0.4845, 0.1583, 0.5904], ["Si", 0.6628, 0.8019, 0.802], ["O", 0.8087, 0.9918, 0.959], ["O", 0.1602, 0.916, 0.5387], ["O", 0.0174, 0.1906, 0.856], ["O", 0.1226, 0.1275, 0.718], ["O", 0.2061, 0.4207, 0.5949], ["O", 0.8586, 0.0574, 0.6278], ["Si", 0.3301, 0.1806, 0.7927], ["O", 0.1559, 0.6062, 0.6423], ["O", 0.1891, 0.1383, 0.9797], ["O", 0.1739, 0.1003, 0.8996], ["O", 0.3608, 0.0709, 0.8212], ["O", 0.8005, 0.4534, 0.6877], ["O", 0.0672, 0.5594, 0.895], ["Si", 0.1282, 0.3385, 0.7936], ["O", 0.9216, 0.8711, 0.5558], ["Ta", 0.7821, 0.4131, 0.9142], ["Si", 0.2593, 0.1228, 0.9362], ["O", 0.4271, 0.3621, 0.9786], ["O", 0.6445, 0.2751, 0.8166], ["Ta", 0.9102, 0.3591, 0.6603], ["Si", 0.4067, 0.9035, 0.9223], ["O", 0.4508, 0.9211, 0.6678], ["O", 0.2162, 0.2395, 0.8086], ["O", 0.7144, 0.9016, 0.7736], ["O", 0.1889, 0.2722, 0.5297], ["O", 0.2215, 0.3936, 0.9523], ["O", 0.2022, 0.6206, 0.7181], ["Si", 0.6781, 0.3732, 0.5561], ["O", 0.3906, 0.4292, 0.9001], ["O", 0.7303, 0.783, 0.586], ["O", 0.3685, 0.0374, 0.5383], ["O", 0.0549, 0.7681, 0.6937], ["O", 0.0665, 0.6195, 0.5593], ["Si", 0.5641, 0.6052, 0.7485], ["O", 0.4067, 0.8107, 0.9588], ["O", 0.8826, 0.4095, 0.4746], ["O", 0.9424, 0.5809, 0.825], ["Si", 0.9587, 0.1386, 0.6099], ["O", 0.3865, 0.6272, 0.8562], ["O", 0.6523, 0.9593, 0.6342], ["Si", 0.6904, 0.195, 0.8552], ["Si", 0.5559, 0.246, 0.6185], ["O", 0.2596, 0.2422, 0.6708], ["O", 0.7303, 0.5701, 0.9029], ["O", 0.574, 0.6126, 0.5789], ["Si", 0.6187, 0.9527, 0.8738], ["O", 0.0621, 0.6132, 0.4746], ["Si", 0.2523, 0.5198, 0.6248], ["Si", 0.1022, 0.7922, 0.8595], ["O", 0.3488, 0.8889, 0.8774], ["O", 0.6174, 0.1689, 0.9779], ["O", 0.0902, 0.0842, 0.4812], ["O", 0.3556, 0.5938, 0.607], ["O", 0.9468, 0.9249, 0.4793], ["Si", 0.1268, 0.2064, 0.6772], ["O", 0.4738, 0.2862, 0.6554], ["O", 0.4297, 0.2731, 0.7977], ["O", 0.4389, 0.5993, 0.7291], ["Si", 0.46, 0.399, 0.5132], ["O", 0.3646, 0.884, 0.4818], ["Si", 0.1565, 0.3929, 0.5479], ["Si", 0.6994, 0.1259, 0.5267], ["O", 0.7239, 0.054, 0.7126], ["Si", 0.3033, 0.6677, 0.8204], ["Si", 0.6519, 0.6903, 0.6082], ["O", 0.8085, 0.1376, 0.8458], ["Si", 0.3633, 0.3286, 0.6788], ["O", 0.8664, 0.8796, 0.7135], ["O", 0.5792, 0.4846, 0.7744], ["O", 0.7447, 0.9048, 0.8848], ["O", 0.1278, 0.77, 0.9077], ["O", 0.3493, 0.7864, 0.8011], ["O", 0.7218, 0.0403, 0.565], ["O", 0.2582, 0.9961, 0.6824], ["Ta", 0.0152, 0.9763, 0.5271], ["O", 0.701, 0.287, 0.8928], ["O", 0.4154, 0.2725, 0.5279], ["Ta", 0.5599, 0.3274, 0.7724], ["O", 0.6679, 0.1759, 0.6318], ["O", 0.6308, 0.2537, 0.7288], ["O", 0.9212, 0.7811, 0.9516], ["O", 0.5986, 0.4006, 0.517], ["O", 0.3338, 0.0072, 0.9462], ["Ta", 0.9318, 0.1554, 0.8054], ["Si", 0.3889, 0.5661, 0.8998], ["O", 0.561, 0.755, 0.637], ["Si", 0.4394, 0.6177, 0.5679], ["O", 0.6419, 0.6816, 0.9733], ["O", 0.9979, 0.2035, 0.9378], ["O", 0.7262, 0.2479, 0.5476], ["O", 0.4053, 0.3684, 0.7248], ["O", 0.1455, 0.9136, 0.8429], ["Si", 0.1361, 0.616, 0.5164], ["Si", 0.9061, 0.7095, 0.8141], ["O", 0.6064, 0.0874, 0.8634], ["O", 0.7713, 0.7294, 0.8186], ["O", 0.8342, 0.2394, 0.6893], ["O", 0.2779, 0.6096, 0.925], ["Si", 0.4531, 0.1458, 0.5423], ["O", 0.1087, 0.6312, 0.9725], ["O", 0.8575, 0.3929, 0.9628], ["Si", 0.5762, 0.8739, 0.6601], ["O", 0.5945, 0.3622, 0.5962], ["Si", 0.3459, 0.3519, 0.9388], ["Si", 0.7407, 0.9237, 0.7256], ["O", 0.4209, 0.4148, 0.4668], ["O", 0.7836, 0.4536, 0.565], ["O", 0.7454, 0.8186, 0.5063]]}, "definitions": "The barrier for holes is the channel's valence edge less the insulator's, and that for electrons is the insulator's conduction edge less the channel's. By our own rule, the glass's valence edge passes over one filled level for every 20 anions, which in oxides usually puts it 0.2 to 0.7 eV under the highest, and with nitrogen can put it further. Its conduction edge passes over up to as many empty levels that are spread over fewer than ten atoms.", "run_times": ["r²SCAN and HSE06 on the channel's crystal in our DFT code (8 atoms): 279 s on 16 vCPUs (AMD EPYC).", "melt, quench and vibrations of the glass with PET-MAD, 6 runs (124 atoms): 1,035 to 2,204 s each on 4 vCPUs (AMD EPYC, Intel Xeon).", "r²SCAN relaxation of the glass in our DFT code, 6 runs (124 atoms): 179 to 843 s each on 16 vCPUs (AMD EPYC).", "levels of the glass in our DFT code, once with HSE06 and twice with dielectric-dependent PBE0, 6 runs (124 atoms): 319 to 1,192 s each on 16 vCPUs (AMD EPYC, Intel Xeon).", "melt and quench of the insulator on the channel with PET-MAD, 10 runs (255 atoms): 562 to 2,476 s each on 16 vCPUs (AMD EPYC, Intel Xeon).", "r²SCAN relaxation of the stack in our DFT code, 10 runs (255 atoms): 266 to 487 s each on 16 vCPUs (AMD EPYC, Intel Xeon)."]}